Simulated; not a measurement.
{"formula": "Mg2Ga", "space_group": "P-62c", "property": "vacancy", "of": {"defect": "Mg vacancy", "site": ["Mg", "6g", 0.2777, 0, 0], "charge": 0}, "method": {"name": "r²SCAN supercell, relaxed in a fixed cell", "program": "dft", "known_error": "In 25 pure metals the vacancy's energy was 0.3 eV from the measured one on average and up to 1.1 eV off; no alloy or metallic compound was checked, and of magnetic compounds only two oxides, whose O vacancies were 0.3 and 0.9 eV too high."}, "notes": ["It is in a supercell of 54 atoms that repeats every 10.3 Å.", "Its cell was run without spin, so no moment was looked for.", "In the compound the chemical potential of Mg is at most its element's, and wherever it is lower, the vacancy costs less by as much.", "An element's sites are numbered in the order in which the structure lists them."], "values": {"formation_energy_with_its_atom_put_in_its_element_eV": 0.77, "the_same_with_no_atom_moved_eV": 1.04, "element_as": "hcp Mg (space group P6_3/mmc)", "change_of_net_moment_muB": null}, "structure": {"cell": {"a": 7.718, "c": 6.869}, "sites": [["Mg", "6g", 0.2777, 0, 0], ["Mg", "6h", 0.0219, 0.6269, 0.25], ["Ga", "2b", 0, 0, 0.25], ["Ga", "4f", "1/3", "2/3", 0.5347]], "relaxed_in": "r²SCAN", "starting_structure": "a measured one from the Crystallography Open Database"}, "ground_state": {"method": "r²SCAN", "program": "dft", "energy_above_hull_meV_per_atom": 0, "magnetic_order": "none"}, "notes_on_the_results": {"notes": ["Of the sites that DFT relaxed, the cheapest is Mg1.", "Relaxing moves the nearest atoms: 4 Ga by between 0.38 Å inwards and 0.07 Å outwards; 6 Mg by between 0.20 Å inwards and 0.03 Å outwards. The only distance that shortens by 0.4 Å or more, to under 3.6 Å, is Ga–Ga, from 3.43 to 2.81 Å.", "A learned potential (PET-OMat) gave DFT its first guesses, and found no other low minimum by pushing the atoms around this vacancy. From the undistorted crystal, DFT reached the same energy. Also relaxed: Mg2, 0.11 eV higher (its largest move is Mg's 0.28 Å)."]}, "run_times": {"this_property": ["The learned potential PET-OMat, relaxations of a supercell with a vacancy (53 atoms, 2 defect positions): 45 s on 16 vCPUs (AMD EPYC).", "r²SCAN relaxation in a fixed cell, 4 runs (3×3×3 k-mesh): from 72 s (54 atoms, 4 steps) to 1.8 min (53 atoms, 5 steps) on 16 vCPUs, summing to 5.7 min.", "r²SCAN single point, 5 runs: from 67 s (53 atoms, 3×3×3 k-mesh) to 4.4 min (53 atoms, 175 k-points) on 16 vCPUs (AMD EPYC), summing to 12 min.", "r²SCAN single point (18 atoms, 81 k-points): 21 s on 4 vCPUs (AMD EPYC).", "Together these used 5.0 vCPU-hours.", "Its runs, timed or not, include those on the perfect crystal, but not any shared ones behind its element's energy."]}}